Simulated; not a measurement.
{"formula": "Ba2BiRuO6", "space_group": "P6_3/mmc", "property": "refractive index and optical absorption", "method": {"name": "r²SCAN by independent particles, moved to HSE06's gap, without excitons, local fields, phonons or spin–orbit coupling", "program": "dft", "known_error": "We have no test on magnets, and in our tests on 54 other crystals with direct gaps over 1.2 eV, it missed the refractive index measured below the gap by 3% on average."}, "notes": ["Spin–orbit coupling, which is left out, may change the gap and this spectrum.", "The onsets share the error of HSE06's gap. In our one test on a magnet of a 4d or 5d metal HSE06's gap was about 2 eV wider than the measured one, and in 44 magnetic insulators of 3d metals it missed by 0.7 eV on average.", "The remaining notes are on the crystal's structure and ground state.", "A real form can lie above another if it is made at high pressure or temperature. DFT can also misrank two forms, as r²SCAN puts rutile above anatase, and hcp Co above bcc.", "The magnetic orders were compared without spin–orbit coupling, which is strong on Ru, and can change which is lowest.", "r²SCAN can choose the wrong magnetic order, or give one to a crystal that really has none."], "caution": "Some of these results are doubtful; see the notes after them.", "structure": {"cell": {"a": 6.074, "c": 20.141}, "sites": [["Ba", "2a", 0, 0, 0], ["Ba", "2c", "1/3", "2/3", 0.25], ["Ba", "4f", "1/3", "2/3", 0.643], ["Bi", "4f", "1/3", "2/3", 0.0613], ["Ru", "4e", 0, 0, 0.1859], ["O", "6g", 0.5, 0, 0], ["O", "6h", 0.8468, 0.6936, 0.25], ["O", "12k", 0.1506, 0.3012, 0.1354]], "relaxed_in": "r²SCAN", "starting_structure": "a calculated one from the Materials Project"}, "values": {"refractive_index_at_long_wavelengths": 2.53, "electronic_permittivity": 6.43, "refractive_index_at_589_nm": 2.89, "refractive_index_at_589_nm_by_polarisation": {"across c": 2.77, "along c": 3.12}, "birefringence_at_long_wavelengths": 0.115, "birefringence_at_589_nm": 0.359, "abbe_number": null, "onset_of_direct_absorption_at_1_per_μm_eV": 1.11, "onset_above_band_gap_eV": 0.24, "onset_of_direct_absorption_at_10_per_μm_eV": 2.4, "direct_absorption_at_589_nm_per_μm": 4.3, "efficiency_of_an_ideal_solar_cell_0.5_μm_thick_by_direct_absorption_percent": 20.4}, "ground_state": {"method": "r²SCAN", "program": "dft", "energy_above_hull_meV_per_atom": 26, "magnetic_order": "antiferromagnetic"}, "notes_on_the_results": {"notes": ["Every transition is moved up by 0.62 eV, which makes the least direct gap 0.87 eV, as in HSE06. That is also its band gap.", "The transition across r²SCAN's least direct gap is weak: its Kane energy 2|p|²/m is 0.04 eV, as a mean over polarisations (0.06 across c and 0.00 along c). That is summed over the 2 transitions within about 0.03 eV of the lowest. The first transition at that point whose mean Kane energy is 1 eV or more lies 1.60 eV higher.", "Some polarisation reaches 1 per μm at 0.89 eV, and each has done so by 1.31 eV. But they don't all reach it at once until 1.86 eV. By axis, it is first reached at 1.08 eV across c and 1.31 eV along c.", "Up to 8 eV, the mean ε₂, smoothed by 0.1 eV, has peaks of 4.0 at 2.6 eV, 7.0 at 4.0 eV and 5.0 at 5.6 eV.", "Light of 589 nm lies above the direct gap, so the index there is the real part of a complex one, which we haven't tested and which can change fast with the wavelength. The mean index doesn't rise from 656 nm to 486, where it is 2.77 and 2.76, so it has no Abbe number.", "Sunlight (AM1.5G) offers 52.1 mA/cm² above the band gap of 0.87 eV, of which a film 500 nm thick on a mirror, with no reflection at its front, absorbs 38.4. With only the radiative loss of a perfect absorber with that gap, a film's efficiency would be 20.4%. That is as uncertain as the absorption near the edge.", "The shift exceeds the gap that it corrects, so the strength of the absorption near the edge is uncertain. Where that absorption is strong, the index is uncertain too, even at long wavelengths. In a magnet one shift for all transitions is crude, and those within an ion's own shell, which colour many such crystals, are missing. Its magnetic order, with its orbitals, has less symmetry than the given structure, and so adds to any difference between polarisations. Domains, or warmth, would average that part out. With Bi, spin–orbit coupling could lower the edge by anything from almost nothing to about 1.2 eV, and no value from this spectrum is corrected for that. If p, d or f levels of Bi form a band edge, spin–orbit coupling mixes them, which can brighten a weak or forbidden transition, though not one that parity forbids, and can shrink the spread between polarisations.", "The order of its spins splits polarisations that the given structure makes alike, so the spread of the onsets is unsure, and the birefringence may owe something to that order.", "HSE06 can hold up moments and open a false gap in a compound of a 4d or 5d metal that is really a metal, as many ruthenates and molybdates are.", "The remaining notes are on the crystal's structure and ground state.", "The crystal lies 26 meV per atom above another structure of this formula, one from our own calculations in space group R-3.", "The ground state's band edges weren't searched for again with spin–orbit coupling, so its gap with that may be too wide.", "Without a U, the gap in r²SCAN of a compound with moments on an open d shell can be several times too narrow."]}, "run_times": {"this_property": ["HSE06 single point with band energies, 3 runs (80 atoms, 4 k-points, spin-polarised): from 2.0 min (bands at 1 k-point) to 5.5 min (bands at 5 k-points) on 32 vCPUs (Intel Xeon), summing to 9.8 min.", "PBEsol+U single point, 6 runs (80 atoms, 4 k-points, spin-polarised): 22 s to 1.9 min each on 4 vCPUs, summing to 5.6 min.", "PBEsol+U search for the lowest filling of the orbitals (80 atoms, 4 k-points, spin-polarised, light settings): 3.0 min on 4 vCPUs (Intel Xeon 6975P-C).", "r²SCAN single point with independent-particle optics (80 atoms, 36 k-points, 729 bands, k·p interpolation between the k-points, spin-polarised): 8.7 min on 16 vCPUs (AMD EPYC).", "r²SCAN single point with independent-particle optics (80 atoms, 36 k-points, 1 k-point for the optics, 212 empty bands, spin-polarised): 9.6 min on 16 vCPUs (Intel Xeon).", "Together these used 11 vCPU-hours."]}}